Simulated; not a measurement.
{"material": "amorphous Ta₀.₈Zr₀.₂O₂.₄ on GaN", "family": "amorphous insulators on GaN and silicon carbide", "design": {"channel": "GaN", "host": "Ta", "guest": "Zr", "share": 0.2, "nitrogen": 0}, "what": "one periodic stack of amorphous Ta₀.₈Zr₀.₂O₂.₄ and GaN(0001), with two interfaces", "formula": "Ga120Ta24Zr6H18N120O81", "method": "Quenched from the melt with the learned potential PET-MAD, and partly relaxed in r²SCAN with the channel's inner planes held. The barriers use this stack's line-up, HSE06 edges for the channel, and dielectric-dependent PBE0 edges for the vibrating glass. The channel is two mirrored halves, whose backs are capped with hydrogen and face each other across a gap.", "check_against_measurements": {"summary": "Barriers for holes were compared with 18 photoemission values from three groups, mostly of simple oxides on GaN. A change of insulator within one group's values was 0.63 eV off, against 1.03 eV for predicting no change, but among the metal oxides alone it was hardly better than predicting no change. Barriers for electrons failed the same check (1.6 eV off, no better than no change), and oxynitrides, the interface's own dipole and the other properties are unchecked.", "properties": {"barrier for holes": {"bar": "missed, with an error in a change of 0.63 eV, where 0.5 was allowed and predicting no change gives 1.03", "least_change_taken_as_resolved": "0.65 eV"}}, "failed": {"barrier for electrons": "an error in a change of 1.63 eV, against a bar of 0.50 and 1.60 for predicting no change"}}, "known_limit": "Against 12 measured cases on GaN and SiC, ten of this method's conduction edges were within about 0.8 eV, as often high as low. MgO's was about 3 eV too low, and that of an oxide of Al and Ti 1.5 eV too high. So a change in the barrier for electrons between insulators was no better than predicting none.", "caveats": ["By our own rule, a cell is partly crystallised if its cations' strongest Bragg peak is over half a perfect crystal's. Glassy ones have 0.15 to 0.4 of it, and some lie between.", "The hybrid's gaps of these glasses can miss those of real films by about 2 eV either way. Silica's is 9.9 eV against a measured 8.9 (Afanas'ev and Stesmans, 2000), and MgO's barriers on GaN are 2.3 eV for holes and 0.1 for electrons, against a measured 1.2 and 2.8 (Supardan and colleagues, 2019)."], "against_photoemission": "This very pair wasn't compared. In the check's Ta₂O₅ on GaN, the insulator's conduction edge over the channel's valence edge is 0.78 eV above one group's measured value, and the barrier for holes is 0.44 eV above one group's measured value. This design may miss by another amount.", "quench_ps": 13.8, "partly_crystallised": false, "strongest_bragg_peak_of_the_cations": 0.283, "barriers_ev": {"electrons": 1.026, "holes": 1.382}, "r2scan_gap_at_one_k_point_ev": 2.422, "largest_force_left_ev_angstrom": 0.117, "structure_from_learned_potential": {"lattice_angstrom": [[9.567, 5.524, 0.0], [-9.567, 5.524, 0.0], [0.0, 0.0, 46.077]], "sites_fractional": [["Ga", 0.9902, 0.492, 0.6103], ["Ga", 0.1682, 0.8344, 0.6062], ["Ga", 0.9957, 0.0038, 0.6052], ["Ga", 0.1634, 0.3357, 0.613], ["Ga", 0.3229, 0.6628, 0.6104], ["Ga", 0.3355, 0.165, 0.6094], ["Ga", 0.4963, 0.4998, 0.607], ["Ga", 0.6526, 0.8258, 0.6104], ["Ga", 0.493, 0.9945, 0.6101], ["Ga", 0.6617, 0.3347, 0.606], ["Ga", 0.8368, 0.6684, 0.6089], ["Ga", 0.8257, 0.1622, 0.6077], ["N", 0.1563, 0.6602, 0.5955], ["N", 0.3336, 0.0003, 0.5937], ["N", 0.1693, 0.1722, 0.5966], ["N", 0.3282, 0.4999, 0.5959], ["N", 0.4899, 0.829, 0.5948], ["N", 0.4954, 0.3329, 0.5936], ["N", 0.6679, 0.6675, 0.5959], ["N", 0.8215, 0.9934, 0.5951], ["N", 0.6577, 0.1634, 0.5949], ["N", 0.8319, 0.501, 0.5943], ["N", 0.9998, 0.836, 0.5938], ["N", 0.9959, 0.3284, 0.5955], ["Ga", 0.1654, 0.6652, 0.5529], ["Ga", 0.3344, 0.0007, 0.5522], ["Ga", 0.1687, 0.1693, 0.5533], ["Ga", 0.3318, 0.4999, 0.5533], ["Ga", 0.4984, 0.8328, 0.5529], ["Ga", 0.4991, 0.3329, 0.5519], ["Ga", 0.6675, 0.6675, 0.553], ["Ga", 0.8305, 0.9986, 0.5525], ["Ga", 0.6647, 0.1654, 0.5526], ["Ga", 0.8343, 0.5008, 0.5523], ["Ga", 0.9999, 0.8331, 0.5519], ["Ga", 0.0003, 0.333, 0.5532], ["N", 0.0, 0.5, 0.5387], ["N", 0.1667, 0.8333, 0.5387], ["N", 0.0, 0.0, 0.5387], ["N", 0.1667, 0.3333, 0.5387], ["N", 0.3333, 0.6667, 0.5387], ["N", 0.3333, 0.1667, 0.5387], ["N", 0.5, 0.5, 0.5387], ["N", 0.6667, 0.8333, 0.5387], ["N", 0.5, 0.0, 0.5387], ["N", 0.6667, 0.3333, 0.5387], ["N", 0.8333, 0.6667, 0.5387], ["N", 0.8333, 0.1667, 0.5387], ["Ga", 0.0, 0.5, 0.4962], ["Ga", 0.1667, 0.8333, 0.4962], ["Ga", 0.0, 0.0, 0.4962], ["Ga", 0.1667, 0.3333, 0.4962], ["Ga", 0.3333, 0.6667, 0.4962], ["Ga", 0.3333, 0.1667, 0.4962], ["Ga", 0.5, 0.5, 0.4962], ["Ga", 0.6667, 0.8333, 0.4962], ["Ga", 0.5, 0.0, 0.4962], ["Ga", 0.6667, 0.3333, 0.4962], ["Ga", 0.8333, 0.6667, 0.4962], ["Ga", 0.8333, 0.1667, 0.4962], ["N", 0.1667, 0.6667, 0.4823], ["N", 0.3333, 1.0, 0.4823], ["N", 0.1667, 0.1667, 0.4823], ["N", 0.3333, 0.5, 0.4823], ["N", 0.5, 0.8333, 0.4823], ["N", 0.5, 0.3333, 0.4823], ["N", 0.6667, 0.6667, 0.4823], ["N", 0.8333, 1.0, 0.4823], ["N", 0.6667, 0.1667, 0.4823], ["N", 0.8333, 0.5, 0.4823], ["N", 0.0, 0.8333, 0.4823], ["N", 1.0, 0.3333, 0.4823], ["Ga", 0.1667, 0.6667, 0.4398], ["Ga", 0.3333, 1.0, 0.4398], ["Ga", 0.1667, 0.1667, 0.4398], ["Ga", 0.3333, 0.5, 0.4398], ["Ga", 0.5, 0.8333, 0.4398], ["Ga", 0.5, 0.3333, 0.4398], ["Ga", 0.6667, 0.6667, 0.4398], ["Ga", 0.8333, 1.0, 0.4398], ["Ga", 0.6667, 0.1667, 0.4398], ["Ga", 0.8333, 0.5, 0.4398], ["Ga", 0.0, 0.8333, 0.4398], ["Ga", 1.0, 0.3333, 0.4398], ["N", 0.0, 0.5, 0.4259], ["N", 0.1667, 0.8333, 0.4259], ["N", 0.0, 0.0, 0.4259], ["N", 0.1667, 0.3333, 0.4259], ["N", 0.3333, 0.6667, 0.4259], ["N", 0.3333, 0.1667, 0.4259], ["N", 0.5, 0.5, 0.4259], ["N", 0.6667, 0.8333, 0.4259], ["N", 0.5, 0.0, 0.4259], ["N", 0.6667, 0.3333, 0.4259], ["N", 0.8333, 0.6667, 0.4259], ["N", 0.8333, 0.1667, 0.4259], ["Ga", 0.0, 0.5, 0.3835], ["Ga", 0.1667, 0.8333, 0.3835], ["Ga", 0.0, 0.0, 0.3835], ["Ga", 0.1667, 0.3333, 0.3835], ["Ga", 0.3333, 0.6667, 0.3835], ["Ga", 0.3333, 0.1667, 0.3835], ["Ga", 0.5, 0.5, 0.3835], ["Ga", 0.6667, 0.8333, 0.3835], ["Ga", 0.5, 0.0, 0.3835], ["Ga", 0.6667, 0.3333, 0.3835], ["Ga", 0.8333, 0.6667, 0.3835], ["Ga", 0.8333, 0.1667, 0.3835], ["N", 0.1667, 0.6667, 0.3696], ["N", 0.3333, 1.0, 0.3696], ["N", 0.1667, 0.1667, 0.3696], ["N", 0.3333, 0.5, 0.3696], ["N", 0.5, 0.8333, 0.3696], ["N", 0.5, 0.3333, 0.3696], ["N", 0.6667, 0.6667, 0.3696], ["N", 0.8333, 1.0, 0.3696], ["N", 0.6667, 0.1667, 0.3696], ["N", 0.8333, 0.5, 0.3696], ["N", 0.0, 0.8333, 0.3696], ["N", 1.0, 0.3333, 0.3696], ["H", 0.3333, 1.0, 0.3474], ["H", 0.1667, 0.1667, 0.3474], ["H", 0.3333, 0.5, 0.3474], ["H", 0.5, 0.8333, 0.3474], ["H", 0.6667, 0.6667, 0.3474], ["H", 0.6667, 0.1667, 0.3474], ["H", 0.8333, 0.5, 0.3474], ["H", 0.0, 0.8333, 0.3474], ["H", 1.0, 0.3333, 0.3474], ["Ga", 0.0015, 0.5031, 0.0007], ["Ga", 0.1682, 0.8349, 0.9989], ["Ga", 0.0041, 0.0053, 0.0016], ["Ga", 0.1689, 0.3397, 0.0001], ["Ga", 0.3394, 0.6694, 0.9992], ["Ga", 0.3377, 0.1715, 0.9992], ["Ga", 0.4996, 0.5007, 1.0], ["Ga", 0.6688, 0.8356, 0.0032], ["Ga", 0.5027, 0.0006, 0.9993], ["Ga", 0.6677, 0.3372, 0.9994], ["Ga", 0.8336, 0.6682, 0.0015], ["Ga", 0.8385, 0.1709, 0.9985], ["N", 0.1723, 0.6709, 0.0129], ["N", 0.3354, 0.002, 0.0125], ["N", 0.1706, 0.172, 0.0132], ["N", 0.3357, 0.5038, 0.0144], ["N", 0.5016, 0.8354, 0.0148], ["N", 0.5015, 0.3359, 0.0147], ["N", 0.6656, 0.6666, 0.0147], ["N", 0.8361, 0.004, 0.0145], ["N", 0.6688, 0.169, 0.0124], ["N", 0.8342, 0.5027, 0.0142], ["N", 0.0035, 0.8362, 0.014], ["N", 0.0019, 0.3364, 0.0147], ["Ga", 0.1679, 0.6674, 0.0557], ["Ga", 0.3337, 0.0004, 0.0555], ["Ga", 0.168, 0.1682, 0.056], ["Ga", 0.3338, 0.5007, 0.0563], ["Ga", 0.4994, 0.8333, 0.0566], ["Ga", 0.5003, 0.3338, 0.0563], ["Ga", 0.6659, 0.6657, 0.0567], ["Ga", 0.834, 0.0015, 0.0566], ["Ga", 0.6673, 0.1671, 0.0554], ["Ga", 0.8332, 0.4998, 0.0563], ["Ga", 0.0009, 0.8336, 0.0564], ["Ga", 0.0002, 0.3335, 0.0563], ["N", 0.0, 0.5, 0.0703], ["N", 0.1667, 0.8333, 0.0703], ["N", 0.0, 0.0, 0.0703], ["N", 0.1667, 0.3333, 0.0703], ["N", 0.3333, 0.6667, 0.0703], ["N", 0.3333, 0.1667, 0.0703], ["N", 0.5, 0.5, 0.0703], ["N", 0.6667, 0.8333, 0.0703], ["N", 0.5, 0.0, 0.0703], ["N", 0.6667, 0.3333, 0.0703], ["N", 0.8333, 0.6667, 0.0703], ["N", 0.8333, 0.1667, 0.0703], ["Ga", 0.0, 0.5, 0.1127], ["Ga", 0.1667, 0.8333, 0.1127], ["Ga", 0.0, 0.0, 0.1127], ["Ga", 0.1667, 0.3333, 0.1127], ["Ga", 0.3333, 0.6667, 0.1127], ["Ga", 0.3333, 0.1667, 0.1127], ["Ga", 0.5, 0.5, 0.1127], ["Ga", 0.6667, 0.8333, 0.1127], ["Ga", 0.5, 0.0, 0.1127], ["Ga", 0.6667, 0.3333, 0.1127], ["Ga", 0.8333, 0.6667, 0.1127], ["Ga", 0.8333, 0.1667, 0.1127], ["N", 0.1667, 0.6667, 0.1266], ["N", 0.3333, 1.0, 0.1266], ["N", 0.1667, 0.1667, 0.1266], ["N", 0.3333, 0.5, 0.1266], ["N", 0.5, 0.8333, 0.1266], ["N", 0.5, 0.3333, 0.1266], ["N", 0.6667, 0.6667, 0.1266], ["N", 0.8333, 1.0, 0.1266], ["N", 0.6667, 0.1667, 0.1266], ["N", 0.8333, 0.5, 0.1266], ["N", 0.0, 0.8333, 0.1266], ["N", 1.0, 0.3333, 0.1266], ["Ga", 0.1667, 0.6667, 0.1691], ["Ga", 0.3333, 1.0, 0.1691], ["Ga", 0.1667, 0.1667, 0.1691], ["Ga", 0.3333, 0.5, 0.1691], ["Ga", 0.5, 0.8333, 0.1691], ["Ga", 0.5, 0.3333, 0.1691], ["Ga", 0.6667, 0.6667, 0.1691], ["Ga", 0.8333, 1.0, 0.1691], ["Ga", 0.6667, 0.1667, 0.1691], ["Ga", 0.8333, 0.5, 0.1691], ["Ga", 0.0, 0.8333, 0.1691], ["Ga", 1.0, 0.3333, 0.1691], ["N", 0.0, 0.5, 0.183], ["N", 0.1667, 0.8333, 0.183], ["N", 0.0, 0.0, 0.183], ["N", 0.1667, 0.3333, 0.183], ["N", 0.3333, 0.6667, 0.183], ["N", 0.3333, 0.1667, 0.183], ["N", 0.5, 0.5, 0.183], ["N", 0.6667, 0.8333, 0.183], ["N", 0.5, 0.0, 0.183], ["N", 0.6667, 0.3333, 0.183], ["N", 0.8333, 0.6667, 0.183], ["N", 0.8333, 0.1667, 0.183], ["Ga", 0.0, 0.5, 0.2255], ["Ga", 0.1667, 0.8333, 0.2255], ["Ga", 0.0, 0.0, 0.2255], ["Ga", 0.1667, 0.3333, 0.2255], ["Ga", 0.3333, 0.6667, 0.2255], ["Ga", 0.3333, 0.1667, 0.2255], ["Ga", 0.5, 0.5, 0.2255], ["Ga", 0.6667, 0.8333, 0.2255], ["Ga", 0.5, 0.0, 0.2255], ["Ga", 0.6667, 0.3333, 0.2255], ["Ga", 0.8333, 0.6667, 0.2255], ["Ga", 0.8333, 0.1667, 0.2255], ["N", 0.1667, 0.6667, 0.2394], ["N", 0.3333, 1.0, 0.2394], ["N", 0.1667, 0.1667, 0.2394], ["N", 0.3333, 0.5, 0.2394], ["N", 0.5, 0.8333, 0.2394], ["N", 0.5, 0.3333, 0.2394], ["N", 0.6667, 0.6667, 0.2394], ["N", 0.8333, 1.0, 0.2394], ["N", 0.6667, 0.1667, 0.2394], ["N", 0.8333, 0.5, 0.2394], ["N", 0.0, 0.8333, 0.2394], ["N", 1.0, 0.3333, 0.2394], ["H", 0.3333, 1.0, 0.2615], ["H", 0.1667, 0.1667, 0.2615], ["H", 0.3333, 0.5, 0.2615], ["H", 0.5, 0.8333, 0.2615], ["H", 0.6667, 0.6667, 0.2615], ["H", 0.6667, 0.1667, 0.2615], ["H", 0.8333, 0.5, 0.2615], ["H", 0.0, 0.8333, 0.2615], ["H", 1.0, 0.3333, 0.2615], ["O", 0.9504, 0.8157, 0.9115], ["O", 0.6691, 0.5135, 0.9131], ["O", 0.7851, 0.1522, 0.6467], ["O", 0.848, 0.5955, 0.7465], ["Zr", 0.9866, 0.363, 0.9371], ["O", 0.1579, 0.3651, 0.6523], ["O", 0.5901, 0.8649, 0.7041], ["O", 0.0329, 0.1382, 0.717], ["Ta", 0.1386, 0.8042, 0.9193], ["Ta", 0.8758, 0.6195, 0.7059], ["Zr", 0.1547, 0.5018, 0.8196], ["O", 0.7559, 0.4402, 0.8034], ["O", 0.0447, 0.5915, 0.807], ["Ta", 0.3978, 0.7682, 0.8757], ["Ta", 0.408, 0.0849, 0.875], ["O", 0.8831, 0.965, 0.8299], ["O", 0.1856, 0.8747, 0.6457], ["O", 0.0791, 0.8113, 0.8373], ["O", 0.4391, 0.3093, 0.6976], ["O", 0.7173, 0.907, 0.7824], ["O", 0.3447, 0.8681, 0.6985], ["O", 0.5071, 0.9624, 0.96], ["O", 0.3773, 0.913, 0.8569], ["O", 0.9233, 0.3408, 0.8318], ["Ta", 0.7912, 0.2886, 0.6707], ["O", 0.3721, 0.3794, 0.9128], ["O", 0.9923, 0.62, 0.9071], ["O", 0.1626, 0.4522, 0.9104], ["O", 0.4494, 0.6722, 0.9084], ["O", 0.8442, 0.3096, 0.9024], ["O", 0.4752, 0.4841, 0.9601], ["O", 0.0331, 0.6157, 0.6961], ["Ta", 0.8741, 0.8891, 0.79], ["O", 0.7545, 0.4218, 0.6981], ["O", 0.8912, 0.6968, 0.6484], ["O", 0.5148, 0.7051, 0.7499], ["O", 0.9946, 0.5063, 0.9615], ["O", 0.1759, 0.3799, 0.9609], ["O", 0.57, 0.3058, 0.7573], ["Ta", 0.7619, 0.4189, 0.7649], ["O", 0.9129, 0.9053, 0.75], ["O", 0.1835, 0.0164, 0.6899], ["Ta", 0.8518, 0.8543, 0.9419], ["Ta", 0.3093, 0.8877, 0.7432], ["O", 0.9889, 0.9988, 0.6453], ["O", 0.6015, 0.1834, 0.858], ["O", 0.5356, 0.9361, 0.9019], ["O", 0.4594, 0.949, 0.6505], ["O", 0.1293, 0.8619, 0.7408], ["O", 0.2419, 0.9761, 0.8984], ["O", 0.5944, 0.1656, 0.6839], ["O", 0.2805, 0.6537, 0.6502], ["O", 0.4893, 0.2168, 0.9051], ["O", 0.2693, 0.6236, 0.8515], ["Ta", 0.4986, 0.3346, 0.9373], ["O", 0.8719, 0.1926, 0.9598], ["O", 0.1413, 0.4182, 0.7272], ["O", 0.8232, 0.7105, 0.7996], ["Ta", 0.8257, 0.6124, 0.8927], ["O", 0.7825, 0.0857, 0.7337], ["Ta", 0.7922, 0.2732, 0.8647], ["Zr", 0.904, 0.6184, 0.8258], ["O", 0.6819, 0.8466, 0.962], ["O", 0.9394, 0.8222, 0.7002], ["O", 0.0831, 0.0036, 0.798], ["O", 0.2961, 0.9342, 0.7865], ["O", 0.2242, 0.1376, 0.7504], ["O", 0.5751, 0.7798, 0.6476], ["Ta", 0.6299, 0.9078, 0.7447], ["O", 0.9915, 0.0022, 0.961], ["O", 0.5622, 0.7963, 0.8541], ["O", 0.2683, 0.7546, 0.9076], ["O", 0.7423, 0.8796, 0.9104], ["O", 0.8158, 0.1103, 0.8604], ["Ta", 0.4038, 0.2651, 0.7374], ["O", 0.3818, 0.6782, 0.9589], ["O", 0.266, 0.7052, 0.7461], ["O", 0.6843, 0.3698, 0.6459], ["Ta", 0.5899, 0.4323, 0.6734], ["O", 0.3888, 0.1597, 0.6474], ["Zr", 0.1357, 0.4848, 0.68], ["O", 0.5014, 0.4801, 0.6463], ["Ta", 0.2064, 0.9653, 0.8169], ["O", 0.9754, 0.1891, 0.7781], ["O", 0.5078, 0.9632, 0.7556], ["O", 0.6897, 0.6017, 0.6919], ["Ta", 0.4507, 0.7835, 0.6747], ["O", 0.3589, 0.1937, 0.9598], ["Ta", 0.0778, 0.9971, 0.7262], ["Zr", 0.7518, 0.887, 0.8664], ["O", 0.3442, 0.6117, 0.6996], ["O", 0.2617, 0.5241, 0.784], ["Ta", 0.3269, 0.5634, 0.745], ["O", 0.3901, 0.4232, 0.7451], ["O", 0.9563, 0.4444, 0.6499], ["O", 0.145, 0.315, 0.8306], ["O", 0.3193, 0.1182, 0.8431], ["Ta", 0.5355, 0.8437, 0.9366], ["Ta", 0.0324, 0.8769, 0.6623], ["Ta", 0.3216, 0.4945, 0.9316], ["O", 0.1595, 0.8337, 0.9584], ["Ta", 0.9647, 0.2405, 0.7383], ["O", 0.3944, 0.0833, 0.7231], ["Ta", 0.3996, 0.0527, 0.6787], ["Zr", 0.96, 0.1788, 0.8223], ["O", 0.6475, 0.3535, 0.9605], ["O", 0.7984, 0.7204, 0.8634], ["O", 0.822, 0.6995, 0.9624], ["O", 0.9264, 0.3086, 0.698], ["O", 0.8707, 0.344, 0.7566], ["O", 0.8232, 0.4866, 0.8621]]}, "structure_after_r2scan": {"lattice_angstrom": [[9.567, 5.524, 0.0], [-9.567, 5.524, 0.0], [0.0, 0.0, 46.077]], "sites_fractional": [["Ga", 0.9945, 0.4902, 0.61], ["Ga", 0.1696, 0.8309, 0.6057], ["Ga", 0.0006, 0.0017, 0.6063], ["Ga", 0.1676, 0.3334, 0.6121], ["Ga", 0.3277, 0.6624, 0.6101], ["Ga", 0.3397, 0.1608, 0.6099], ["Ga", 0.5003, 0.498, 0.6084], ["Ga", 0.6582, 0.8256, 0.6098], ["Ga", 0.4958, 0.9926, 0.6101], ["Ga", 0.6653, 0.3326, 0.6065], ["Ga", 0.8402, 0.6677, 0.6097], ["Ga", 0.8299, 0.1607, 0.6065], ["N", 0.16, 0.6578, 0.5952], ["N", 0.3357, 0.9967, 0.5936], ["N", 0.1734, 0.1695, 0.5967], ["N", 0.3336, 0.499, 0.5961], ["N", 0.4943, 0.828, 0.5947], ["N", 0.4986, 0.331, 0.5944], ["N", 0.6706, 0.6649, 0.596], ["N", 0.8277, 0.9921, 0.595], ["N", 0.6608, 0.1621, 0.5949], ["N", 0.8349, 0.4999, 0.5949], ["N", 0.0017, 0.8339, 0.5938], ["N", 0.0001, 0.3275, 0.595], ["Ga", 0.1658, 0.6647, 0.5527], ["Ga", 0.3346, 0.0004, 0.5521], ["Ga", 0.169, 0.1688, 0.5534], ["Ga", 0.333, 0.5, 0.5534], ["Ga", 0.4988, 0.8328, 0.5528], ["Ga", 0.4994, 0.3329, 0.5524], ["Ga", 0.6677, 0.6668, 0.5532], ["Ga", 0.8318, 0.9982, 0.5524], ["Ga", 0.6647, 0.1653, 0.5525], ["Ga", 0.8345, 0.5009, 0.5526], ["Ga", 0.9998, 0.8329, 0.552], ["Ga", 0.001, 0.3332, 0.5529], ["N", 0.0, 0.5, 0.5387], ["N", 0.1667, 0.8333, 0.5387], ["N", 0.0, 0.0, 0.5387], ["N", 0.1667, 0.3333, 0.5387], ["N", 0.3333, 0.6667, 0.5387], ["N", 0.3333, 0.1667, 0.5387], ["N", 0.5, 0.5, 0.5387], ["N", 0.6667, 0.8333, 0.5387], ["N", 0.5, 0.0, 0.5387], ["N", 0.6667, 0.3333, 0.5387], ["N", 0.8333, 0.6667, 0.5387], ["N", 0.8333, 0.1667, 0.5387], ["Ga", 0.0, 0.5, 0.4962], ["Ga", 0.1667, 0.8333, 0.4962], ["Ga", 0.0, 0.0, 0.4962], ["Ga", 0.1667, 0.3333, 0.4962], ["Ga", 0.3333, 0.6667, 0.4962], ["Ga", 0.3333, 0.1667, 0.4962], ["Ga", 0.5, 0.5, 0.4962], ["Ga", 0.6667, 0.8333, 0.4962], ["Ga", 0.5, 0.0, 0.4962], ["Ga", 0.6667, 0.3333, 0.4962], ["Ga", 0.8333, 0.6667, 0.4962], ["Ga", 0.8333, 0.1667, 0.4962], ["N", 0.1667, 0.6667, 0.4823], ["N", 0.3333, 1.0, 0.4823], ["N", 0.1667, 0.1667, 0.4823], ["N", 0.3333, 0.5, 0.4823], ["N", 0.5, 0.8333, 0.4823], ["N", 0.5, 0.3333, 0.4823], ["N", 0.6667, 0.6667, 0.4823], ["N", 0.8333, 1.0, 0.4823], ["N", 0.6667, 0.1667, 0.4823], ["N", 0.8333, 0.5, 0.4823], ["N", 0.0, 0.8333, 0.4823], ["N", 1.0, 0.3333, 0.4823], ["Ga", 0.1667, 0.6667, 0.4398], ["Ga", 0.3333, 1.0, 0.4398], ["Ga", 0.1667, 0.1667, 0.4398], ["Ga", 0.3333, 0.5, 0.4398], ["Ga", 0.5, 0.8333, 0.4398], ["Ga", 0.5, 0.3333, 0.4398], ["Ga", 0.6667, 0.6667, 0.4398], ["Ga", 0.8333, 1.0, 0.4398], ["Ga", 0.6667, 0.1667, 0.4398], ["Ga", 0.8333, 0.5, 0.4398], ["Ga", 0.0, 0.8333, 0.4398], ["Ga", 1.0, 0.3333, 0.4398], ["N", 0.0, 0.5, 0.4259], ["N", 0.1667, 0.8333, 0.4259], ["N", 0.0, 0.0, 0.4259], ["N", 0.1667, 0.3333, 0.4259], ["N", 0.3333, 0.6667, 0.4259], ["N", 0.3333, 0.1667, 0.4259], ["N", 0.5, 0.5, 0.4259], ["N", 0.6667, 0.8333, 0.4259], ["N", 0.5, 0.0, 0.4259], ["N", 0.6667, 0.3333, 0.4259], ["N", 0.8333, 0.6667, 0.4259], ["N", 0.8333, 0.1667, 0.4259], ["Ga", 0.0, 0.5, 0.3835], ["Ga", 0.1667, 0.8333, 0.3835], ["Ga", 0.0, 0.0, 0.3835], ["Ga", 0.1667, 0.3333, 0.3835], ["Ga", 0.3333, 0.6667, 0.3835], ["Ga", 0.3333, 0.1667, 0.3835], ["Ga", 0.5, 0.5, 0.3835], ["Ga", 0.6667, 0.8333, 0.3835], ["Ga", 0.5, 0.0, 0.3835], ["Ga", 0.6667, 0.3333, 0.3835], ["Ga", 0.8333, 0.6667, 0.3835], ["Ga", 0.8333, 0.1667, 0.3835], ["N", 0.1667, 0.6667, 0.3696], ["N", 0.3333, 1.0, 0.3696], ["N", 0.1667, 0.1667, 0.3696], ["N", 0.3333, 0.5, 0.3696], ["N", 0.5, 0.8333, 0.3696], ["N", 0.5, 0.3333, 0.3696], ["N", 0.6667, 0.6667, 0.3696], ["N", 0.8333, 1.0, 0.3696], ["N", 0.6667, 0.1667, 0.3696], ["N", 0.8333, 0.5, 0.3696], ["N", 0.0, 0.8333, 0.3696], ["N", 1.0, 0.3333, 0.3696], ["H", 0.3333, 1.0, 0.3474], ["H", 0.1667, 0.1667, 0.3474], ["H", 0.3333, 0.5, 0.3474], ["H", 0.5, 0.8333, 0.3474], ["H", 0.6667, 0.6667, 0.3474], ["H", 0.6667, 0.1667, 0.3474], ["H", 0.8333, 0.5, 0.3474], ["H", 0.0, 0.8333, 0.3474], ["H", 1.0, 0.3333, 0.3474], ["Ga", 0.0014, 0.5042, 0.0003], ["Ga", 0.1665, 0.8344, 0.9999], ["Ga", 0.0021, 0.0039, 0.001], ["Ga", 0.1686, 0.3392, 0.0002], ["Ga", 0.3363, 0.6679, 0.0006], ["Ga", 0.3373, 0.1719, 0.9994], ["Ga", 0.4995, 0.5007, 0.0003], ["Ga", 0.6661, 0.8359, 0.0004], ["Ga", 0.4993, 0.0021, 0.001], ["Ga", 0.6678, 0.3378, 0.9999], ["Ga", 0.8304, 0.6697, 0.0009], ["Ga", 0.8384, 0.1718, 0.9988], ["N", 0.1708, 0.6706, 0.0136], ["N", 0.3325, 0.0026, 0.0133], ["N", 0.1691, 0.1709, 0.013], ["N", 0.3351, 0.5028, 0.0146], ["N", 0.5014, 0.8361, 0.0144], ["N", 0.5014, 0.3362, 0.0148], ["N", 0.6631, 0.6691, 0.0144], ["N", 0.8334, 0.002, 0.0136], ["N", 0.6685, 0.1693, 0.0128], ["N", 0.8345, 0.505, 0.0137], ["N", 0.0012, 0.8358, 0.0139], ["N", 0.0024, 0.3378, 0.0146], ["Ga", 0.1673, 0.667, 0.0561], ["Ga", 0.333, 0.0005, 0.056], ["Ga", 0.1675, 0.1678, 0.0559], ["Ga", 0.3337, 0.5003, 0.0565], ["Ga", 0.5003, 0.8334, 0.0566], ["Ga", 0.5002, 0.3338, 0.0564], ["Ga", 0.6656, 0.6667, 0.0565], ["Ga", 0.833, 0.0005, 0.0561], ["Ga", 0.6675, 0.1674, 0.0557], ["Ga", 0.8334, 0.5005, 0.0562], ["Ga", 0.0002, 0.8335, 0.0563], ["Ga", 0.0004, 0.3339, 0.0563], ["N", 0.0, 0.5, 0.0703], ["N", 0.1667, 0.8333, 0.0703], ["N", 0.0, 0.0, 0.0703], ["N", 0.1667, 0.3333, 0.0703], ["N", 0.3333, 0.6667, 0.0703], ["N", 0.3333, 0.1667, 0.0703], ["N", 0.5, 0.5, 0.0703], ["N", 0.6667, 0.8333, 0.0703], ["N", 0.5, 0.0, 0.0703], ["N", 0.6667, 0.3333, 0.0703], ["N", 0.8333, 0.6667, 0.0703], ["N", 0.8333, 0.1667, 0.0703], ["Ga", 0.0, 0.5, 0.1127], ["Ga", 0.1667, 0.8333, 0.1127], ["Ga", 0.0, 0.0, 0.1127], ["Ga", 0.1667, 0.3333, 0.1127], ["Ga", 0.3333, 0.6667, 0.1127], ["Ga", 0.3333, 0.1667, 0.1127], ["Ga", 0.5, 0.5, 0.1127], ["Ga", 0.6667, 0.8333, 0.1127], ["Ga", 0.5, 0.0, 0.1127], ["Ga", 0.6667, 0.3333, 0.1127], ["Ga", 0.8333, 0.6667, 0.1127], ["Ga", 0.8333, 0.1667, 0.1127], ["N", 0.1667, 0.6667, 0.1266], ["N", 0.3333, 1.0, 0.1266], ["N", 0.1667, 0.1667, 0.1266], ["N", 0.3333, 0.5, 0.1266], ["N", 0.5, 0.8333, 0.1266], ["N", 0.5, 0.3333, 0.1266], ["N", 0.6667, 0.6667, 0.1266], ["N", 0.8333, 1.0, 0.1266], ["N", 0.6667, 0.1667, 0.1266], ["N", 0.8333, 0.5, 0.1266], ["N", 0.0, 0.8333, 0.1266], ["N", 1.0, 0.3333, 0.1266], ["Ga", 0.1667, 0.6667, 0.1691], ["Ga", 0.3333, 1.0, 0.1691], ["Ga", 0.1667, 0.1667, 0.1691], ["Ga", 0.3333, 0.5, 0.1691], ["Ga", 0.5, 0.8333, 0.1691], ["Ga", 0.5, 0.3333, 0.1691], ["Ga", 0.6667, 0.6667, 0.1691], ["Ga", 0.8333, 1.0, 0.1691], ["Ga", 0.6667, 0.1667, 0.1691], ["Ga", 0.8333, 0.5, 0.1691], ["Ga", 0.0, 0.8333, 0.1691], ["Ga", 1.0, 0.3333, 0.1691], ["N", 0.0, 0.5, 0.183], ["N", 0.1667, 0.8333, 0.183], ["N", 0.0, 0.0, 0.183], ["N", 0.1667, 0.3333, 0.183], ["N", 0.3333, 0.6667, 0.183], ["N", 0.3333, 0.1667, 0.183], ["N", 0.5, 0.5, 0.183], ["N", 0.6667, 0.8333, 0.183], ["N", 0.5, 0.0, 0.183], ["N", 0.6667, 0.3333, 0.183], ["N", 0.8333, 0.6667, 0.183], ["N", 0.8333, 0.1667, 0.183], ["Ga", 0.0, 0.5, 0.2255], ["Ga", 0.1667, 0.8333, 0.2255], ["Ga", 0.0, 0.0, 0.2255], ["Ga", 0.1667, 0.3333, 0.2255], ["Ga", 0.3333, 0.6667, 0.2255], ["Ga", 0.3333, 0.1667, 0.2255], ["Ga", 0.5, 0.5, 0.2255], ["Ga", 0.6667, 0.8333, 0.2255], ["Ga", 0.5, 0.0, 0.2255], ["Ga", 0.6667, 0.3333, 0.2255], ["Ga", 0.8333, 0.6667, 0.2255], ["Ga", 0.8333, 0.1667, 0.2255], ["N", 0.1667, 0.6667, 0.2394], ["N", 0.3333, 1.0, 0.2394], ["N", 0.1667, 0.1667, 0.2394], ["N", 0.3333, 0.5, 0.2394], ["N", 0.5, 0.8333, 0.2394], ["N", 0.5, 0.3333, 0.2394], ["N", 0.6667, 0.6667, 0.2394], ["N", 0.8333, 1.0, 0.2394], ["N", 0.6667, 0.1667, 0.2394], ["N", 0.8333, 0.5, 0.2394], ["N", 0.0, 0.8333, 0.2394], ["N", 1.0, 0.3333, 0.2394], ["H", 0.3333, 1.0, 0.2615], ["H", 0.1667, 0.1667, 0.2615], ["H", 0.3333, 0.5, 0.2615], ["H", 0.5, 0.8333, 0.2615], ["H", 0.6667, 0.6667, 0.2615], ["H", 0.6667, 0.1667, 0.2615], ["H", 0.8333, 0.5, 0.2615], ["H", 0.0, 0.8333, 0.2615], ["H", 1.0, 0.3333, 0.2615], ["O", 0.9539, 0.7981, 0.9143], ["O", 0.6842, 0.5034, 0.9119], ["O", 0.7969, 0.1482, 0.6454], ["O", 0.8794, 0.5812, 0.7474], ["Zr", 0.9981, 0.3624, 0.9375], ["O", 0.1704, 0.3627, 0.6515], ["O", 0.6083, 0.8543, 0.7042], ["O", 0.0802, 0.1398, 0.7206], ["Ta", 0.1422, 0.7882, 0.9208], ["Ta", 0.8941, 0.6122, 0.707], ["Zr", 0.2042, 0.4778, 0.8153], ["O", 0.7915, 0.3959, 0.7994], ["O", 0.0994, 0.5641, 0.7993], ["Ta", 0.3971, 0.7407, 0.875], ["Ta", 0.4335, 0.0583, 0.8804], ["O", 0.9036, 0.9636, 0.8276], ["O", 0.1835, 0.8559, 0.6453], ["O", 0.0964, 0.7481, 0.8405], ["O", 0.4643, 0.2751, 0.6959], ["O", 0.7416, 0.8585, 0.7821], ["O", 0.3735, 0.8705, 0.6994], ["O", 0.4837, 0.9632, 0.9614], ["O", 0.3636, 0.8728, 0.855], ["O", 0.9579, 0.3558, 0.835], ["Ta", 0.8071, 0.2818, 0.6705], ["O", 0.3848, 0.3814, 0.9122], ["O", 0.0063, 0.6121, 0.9036], ["O", 0.1754, 0.4521, 0.9102], ["O", 0.4672, 0.6745, 0.9096], ["O", 0.8572, 0.2964, 0.9024], ["O", 0.4806, 0.4835, 0.9603], ["O", 0.0504, 0.6113, 0.6952], ["Ta", 0.9032, 0.8491, 0.7944], ["O", 0.7723, 0.4147, 0.6988], ["O", 0.8927, 0.6972, 0.6495], ["O", 0.5456, 0.6776, 0.746], ["O", 0.0052, 0.5091, 0.9608], ["O", 0.1819, 0.3748, 0.9607], ["O", 0.5754, 0.3223, 0.7606], ["Ta", 0.7709, 0.3941, 0.7609], ["O", 0.9548, 0.8911, 0.7552], ["O", 0.2055, 0.0049, 0.6917], ["Ta", 0.8505, 0.8569, 0.9399], ["Ta", 0.3496, 0.8828, 0.7471], ["O", 0.0084, 0.9982, 0.6464], ["O", 0.6146, 0.1684, 0.8599], ["O", 0.5173, 0.9449, 0.9013], ["O", 0.4696, 0.9468, 0.6504], ["O", 0.1694, 0.8556, 0.7419], ["O", 0.2511, 0.9561, 0.9006], ["O", 0.6186, 0.1546, 0.685], ["O", 0.2946, 0.6542, 0.65], ["O", 0.493, 0.205, 0.9067], ["O", 0.2888, 0.5902, 0.8516], ["Ta", 0.5055, 0.3329, 0.9373], ["O", 0.8756, 0.1966, 0.9604], ["O", 0.1526, 0.4211, 0.7266], ["O", 0.8606, 0.6714, 0.804], ["Ta", 0.8363, 0.6077, 0.8904], ["O", 0.8261, 0.0487, 0.7347], ["Ta", 0.8075, 0.2728, 0.8649], ["Zr", 0.9514, 0.5624, 0.8225], ["O", 0.6661, 0.8521, 0.9576], ["O", 0.9605, 0.8164, 0.7031], ["O", 0.1055, 0.9451, 0.8049], ["O", 0.3308, 0.9087, 0.7898], ["O", 0.2506, 0.1214, 0.7557], ["O", 0.592, 0.7834, 0.6472], ["Ta", 0.6623, 0.8821, 0.7448], ["O", 0.9878, 0.999, 0.9604], ["O", 0.569, 0.7973, 0.8565], ["O", 0.2866, 0.7448, 0.9126], ["O", 0.7889, 0.9168, 0.9061], ["O", 0.8266, 0.1086, 0.8564], ["Ta", 0.4168, 0.2471, 0.7374], ["O", 0.3732, 0.6722, 0.9603], ["O", 0.3041, 0.6994, 0.747], ["O", 0.693, 0.3626, 0.6468], ["Ta", 0.6053, 0.4288, 0.6744], ["O", 0.3975, 0.1445, 0.6469], ["Zr", 0.1523, 0.4849, 0.6788], ["O", 0.5152, 0.4774, 0.6478], ["Ta", 0.2387, 0.9149, 0.8236], ["O", 0.0076, 0.2295, 0.7773], ["O", 0.5515, 0.9513, 0.7568], ["O", 0.7037, 0.5918, 0.6955], ["Ta", 0.4681, 0.7838, 0.6749], ["O", 0.3643, 0.1952, 0.9599], ["Ta", 0.1075, 0.9838, 0.7296], ["Zr", 0.7688, 0.8903, 0.8643], ["O", 0.3627, 0.6063, 0.6976], ["O", 0.3203, 0.5051, 0.7817], ["Ta", 0.3544, 0.5512, 0.7413], ["O", 0.3878, 0.3982, 0.7328], ["O", 0.9672, 0.442, 0.6496], ["O", 0.1555, 0.284, 0.8293], ["O", 0.3365, 0.079, 0.8472], ["Ta", 0.5009, 0.8411, 0.9375], ["Ta", 0.0443, 0.8717, 0.6638], ["Ta", 0.3326, 0.4933, 0.9319], ["O", 0.1563, 0.8233, 0.9598], ["Ta", 0.9875, 0.2335, 0.7356], ["O", 0.4252, 0.077, 0.7264], ["Ta", 0.4224, 0.0546, 0.68], ["Zr", 0.9664, 0.1735, 0.8197], ["O", 0.6527, 0.3524, 0.9609], ["O", 0.7998, 0.7229, 0.8659], ["O", 0.8029, 0.7027, 0.9629], ["O", 0.9442, 0.2895, 0.6959], ["O", 0.8409, 0.2898, 0.7472], ["O", 0.8289, 0.4721, 0.8608]]}, "definitions": "The barrier for holes is the channel's valence edge less the insulator's, and that for electrons is the insulator's conduction edge less the channel's. By our own rule, the glass's valence edge passes over one filled level for every 20 anions, which in oxides usually puts it 0.2 to 0.7 eV under the highest, and with nitrogen can put it further. Its conduction edge passes over up to as many empty levels that are spread over fewer than ten atoms.", "run_times": ["r²SCAN and HSE06 on the channel's crystal (4 atoms): 11 s on 16 vCPUs (Intel Xeon).", "melt, quench and vibrations of the glass with PET-MAD, 6 runs (102 atoms): 1,715 to 2,335 s each on 4 vCPUs (AMD EPYC).", "r²SCAN relaxation of the glass in the DFT code, 6 runs (102 atoms): 155 to 706 s each on 16 vCPUs (AMD EPYC, Intel Xeon).", "levels of the glass in the DFT code, once with HSE06 and twice with dielectric-dependent PBE0, 6 runs (102 atoms): 249 to 494 s each on 16 vCPUs (AMD EPYC, Intel Xeon).", "melt and quench of the insulator on the channel with PET-MAD, 10 runs (279 atoms): 646 to 1,707 s each on 16 vCPUs (AMD EPYC, Intel Xeon).", "r²SCAN relaxation of the stack in the DFT code, 10 runs (369 atoms): 388 to 2,560 s each on 16 vCPUs (AMD EPYC, Intel Xeon)."]}